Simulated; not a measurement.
{"formula": "In2Te5", "space_group": "C2/m", "property": "phonon spectrum", "method": {"name": "harmonic phonons by finite displacements in r²SCAN+rVV10", "program": "Our DFT code for the forces and phonopy 4.13 for the interpolation, with our own scripts for the force constants and sums", "known_error": "In our tests of r²SCAN, 11 of 136 crystals with a measured structure had an imaginary mode, and in 7 crystals whose lowest mode was at 20i to 73i cm⁻¹, VASP's lay within 9 cm⁻¹ of it."}, "notes": ["The force constants are from frozen waves at 6 distinct wavevectors, on a superlattice that is at least 8 Å across.", "The LO–TO splitting is from Born charges and ε∞ found by perturbation theory in our DFT code with r²SCAN.", "The zone's boundary is listed only where a wave doubles the cell.", "The dispersion's lines are in the reciprocal axes of the conventional cell, and run from Γ up to the wave that doubles the primitive cell. A point with * is interpolated, which is least sure for the lowest branches, and can make a real mode imaginary. At ζ = 0 the longitudinal modes have their shift for that direction. On a superlattice under 10 Å across, a low mode with * can be off by half or more, as one was in our test of HfVGe.", "A negative frequency is an imaginary one.", "Wavevectors q are in the reciprocal axes of the conventional cell.", "The values leave out spin–orbit coupling.", "The remaining notes are on the crystal's structure and ground state.", "Without spin–orbit coupling, a narrow gap in r²SCAN+rVV10 of a compound of Sb, Te, Hg or Tl can be too wide as well as too narrow."], "caution": "Some of these results are doubtful; see the notes after them.", "structure": {"cell": {"a": 13.619, "b": 4.325, "c": 9.984, "beta": 124.38}, "sites": [["In", "4i", 0.3837, 0, 0.6017], ["Te", "2a", 0, 0, 0], ["Te", "4i", 0.1795, 0, 0.6185], ["Te", "4i", 0.3996, 0, 0.1051]], "relaxed_in": "r²SCAN+rVV10", "starting_structure": "a calculated one from the Alexandria database"}, "values": {"has_imaginary_modes": null, "highest_frequency_cm-1": 206, "optical_frequencies_at_gamma_cm-1": [35, 38, 38, 42, 51, 69, 85, 100, 108, 109, 126, 134, 134, 137, 141, 163, 193, 203], "frequencies_at_zone_boundary_cm-1": {"q = (1, 0, 1/2)": [-3, 22, 32, 34, 36, 37, 50, 52, 68, 86, 97, 108, 110, 125, 131, 136, 137, 141, 173, 193, 206], "q = (1, 0, 0)": [24, 25, 31, 32, 36, 44, 48, 52, 66, 90, 97, 106, 109, 126, 130, 136, 139, 142, 170, 194, 204], "q = (0, 0, 1/2)": [25, 25, 26, 28, 36, 42, 46, 53, 64, 90, 99, 104, 112, 128, 132, 137, 141, 143, 161, 199, 204], "q = (1/2, 1/2, 0)": [36, 43, 44, 46, 46, 56, 68, 71, 74, 87, 95, 100, 116, 117, 119, 134, 137, 161, 163, 191, 193], "q = (1/2, 1/2, 1/2)": [38, 42, 43, 44, 51, 57, 66, 71, 73, 87, 96, 100, 116, 119, 119, 135, 136, 160, 164, 191, 194]}, "dispersion_cm-1": {"(ζ, 0, 0)": {"ζ = 0": [0, 0, 0, 35, 38, 39, 42, 51, 69, 86, 100, 109, 114, 126, 134, 134, 137, 141, 166, 197, 203], "ζ = 1/4*": [8, 8, 14, 36, 37, 39, 42, 51, 68, 87, 99, 108, 113, 126, 133, 135, 137, 141, 166, 196, 204], "ζ = 1/2*": [14, 15, 25, 36, 37, 41, 44, 51, 65, 88, 98, 108, 111, 127, 131, 136, 137, 141, 168, 194, 205], "ζ = 3/4*": [20, 21, 31, 34, 37, 43, 47, 51, 65, 89, 98, 107, 109, 126, 131, 136, 138, 142, 170, 194, 205], "ζ = 1": [24, 25, 31, 32, 36, 44, 48, 52, 66, 90, 97, 106, 109, 126, 130, 136, 139, 142, 170, 194, 204]}, "(0, ζ, 0)": {"ζ = 0": [0, 0, 0, 36, 38, 39, 51, 69, 85, 100, 104, 108, 109, 126, 134, 134, 141, 156, 163, 193, 203], "ζ = 1/4*": [22, 30, 39, 41, 52, 65, 68, 71, 79, 85, 94, 108, 116, 118, 127, 128, 141, 160, 162, 189, 199], "ζ = 1/2*": [33, 44, 44, 47, 53, 53, 67, 72, 72, 87, 96, 99, 116, 117, 120, 134, 137, 160, 164, 191, 194], "ζ = 3/4*": [33, 34, 40, 40, 47, 66, 68, 71, 82, 89, 92, 103, 112, 116, 123, 129, 143, 153, 169, 191, 198], "ζ = 1": [24, 25, 31, 32, 36, 44, 48, 52, 66, 90, 97, 106, 109, 126, 130, 136, 139, 142, 170, 194, 204]}, "(0, 0, ζ)": {"ζ = 0": [0, 0, 0, 35, 38, 39, 42, 51, 69, 86, 100, 109, 112, 126, 134, 137, 140, 141, 163, 200, 203], "ζ = 1/8*": [6, 8, 12, 34, 37, 39, 43, 51, 69, 87, 100, 108, 112, 126, 133, 137, 140, 141, 163, 200, 203], "ζ = 1/4*": [13, 15, 23, 33, 35, 40, 44, 52, 67, 88, 100, 107, 111, 127, 133, 137, 141, 141, 162, 199, 204], "ζ = 3/8*": [19, 21, 30, 31, 32, 41, 45, 52, 65, 89, 100, 105, 111, 128, 133, 137, 141, 142, 161, 199, 204], "ζ = 1/2": [25, 25, 26, 28, 36, 42, 46, 53, 64, 90, 99, 104, 112, 128, 132, 137, 141, 143, 161, 199, 204]}}, "density_of_states": {"bin_width_cm-1": 20, "percent_of_modes": [1, 14, 13, 13, 11, 12, 13, 7, 6, 7, 2], "percent_imaginary": "<0.1"}, "mean_frequency_cm-1": null, "zero_point_energy_meV_per_atom": null, "vibrational_entropy_J_per_K_mol_atoms": null, "isochoric_heat_capacity_J_per_K_mol_atoms": null}, "ground_state": {"method": "r²SCAN+rVV10", "program": "our DFT code", "energy_above_hull_meV_per_atom": 0, "magnetic_order": "none"}, "notes_on_the_results": {"notes": ["It isn't settled whether any mode is imaginary. The lowest calculated mode is 3i cm⁻¹ at q = (1, 0, 1/2). That mode's stiffness is within the calculation's noise of zero. It has 69% of its kinetic energy on Te and 31% on In, and moves the atoms mostly along b. Te moves furthest.", "The optical frequencies at Γ are without the shift of the longitudinal modes, which takes none above the highest.", "The sums over the modes don't count as values, since they need every mode to be real, which is in doubt. With every imaginary mode taken as a real one of the same size, the sums over the zone give a mean frequency of 99 cm⁻¹, a zero-point energy of 18.3 meV per atom, and at 298 K an entropy of 47.8 and a heat capacity of 24.4 J/(K·mol of atoms). The lowest gap in the spectrum runs from 173 to 188 cm⁻¹."]}, "run_times": {"this_property": ["Our DFT code, r²SCAN+rVV10 single point, 65 runs: from 10 s (7 atoms, 240 k-points) to 45 s (14 atoms, 120 k-points) on 16 vCPUs (AMD EPYC), summing to 33 min.", "Our DFT code, r²SCAN DFPT permittivity and Born charges with their ground state (7 atoms, 108 k-points, 375-point k-mesh for the density and further k-points of its own for the field's response): 1.8 min on 16 vCPUs (AMD EPYC).", "phonopy, phonon spectrum and thermal properties from given force constants (7 atoms): 3 s on 4 vCPUs (Intel Xeon).", "phonopy, phonon density of states from given force constants (7 atoms): 2 s on 4 vCPUs (Intel Xeon).", "phonopy, phonon dispersion from given force constants (7 atoms): 2 s on 4 vCPUs (Intel Xeon).", "Together these used 9.3 vCPU-hours."]}}